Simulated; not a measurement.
{"formula": "MgAl2O4", "space_group": "Fd-3m", "property": "relaxed structure and ground state", "method": {"name": "r²SCANh", "program": "dft", "in_general": "The crystal is relaxed with density functional theory in a plane-wave PAW code, using r²SCANh, a hybrid of r²SCAN with a tenth of exact exchange, with spin. DFT starts from a learned potential's guess (PET-MAD or PET-OMat) where that lies near the starting structure, and from the starting structure too where the guess goes far. A few collinear magnetic orders are tried wherever a moment survives, and the relaxation keeps the starting symmetry unless such an order lowers it. All this is at 0 K, for perfectly ordered crystals, without zero-point energy, spin–orbit coupling, a Hubbard U or long-range dispersion forces. Here r²SCAN relaxes each crystal first and searches its magnetic orders. r²SCANh then relaxes it again on a coarser k-mesh, and its energy is corrected to the usual mesh by the change that r²SCAN shows between the two. That leaves an error of about 2 meV per atom in an insulator, and up to 20 in a metal. Where both functionals give a crystal no moments and a gap of over 0.15 eV, and r²SCAN shows that the coarser mesh displaces its structure, that is corrected in the same way."}, "structure": {"origin_choice": 2, "cell": {"a": 8.062}, "sites": [["Mg", "8a", 0.125, 0.125, 0.125], ["Al", "16d", 0.5, 0.5, 0.5], ["O", "32e", 0.2636, 0.2636, 0.2636]], "relaxed_in": "r²SCANh", "starting_structure": "a measured one from the Crystallography Open Database", "before_relaxation": {"space_group": "Fd-3m", "origin_choice": 2, "cell": {"a": 8.09}, "sites": [["Mg", "8a", 0.125, 0.125, 0.125], ["Al", "16d", 0.5, 0.5, 0.5], ["O", "32e", 0.2633, 0.2633, 0.2633]]}}, "values": {"volume_Å3_per_atom": 9.36, "density_g_per_cm3": 3.61, "formation_energy_eV_per_atom": -3.284, "band_gap_eV": 7.16, "least_direct_gap_eV": 7.18, "magnetic_order": "none"}, "measured": ["Measured at an unlisted temperature: a = 8.090 Å (Finger et al., Physics and Chemistry of Minerals, 1986; COD 9005807). The relaxed volume is 1.0% smaller. In the measured cell, the relaxed fractional coordinates put every atom within 0.01 Å of its measured place."], "notes_on_the_results": {"notes": ["Relaxed MgAl₂O₄: space group Fd-3m, 14 atoms in the primitive cell, 9.36 Å³ per atom, 3.61 g/cm³", "Neighbours: Mg has 4 O at 1.94 Å [MgO₄ tetrahedron]. Al has 6 O at 1.91 Å [AlO₆ octahedron, angles 83 to 97°]. O has 3 Al at 1.91 Å and 1 Mg at 1.94 Å. The shortest Al–Al distance is 2.85 Å, Mg–Al 3.34 Å and Mg–Mg 3.49 Å.", "Formation energy: −3.284 eV per atom, from hcp Mg (space group P6_3/mmc), fcc Al (space group Fm-3m) and O₂ molecules.", "Magnetism: no moments.", "r²SCAN had relaxed the crystal to 9.43 Å³ per atom.", "Band gap (r²SCANh): 7.16 eV, indirect, from a point near k = (0.22, 0.22, 0) to Γ. At their nearest, the two edges' k-points lie 0.24 Å⁻¹ apart. The least direct gap is 7.18 eV, at Γ. On this structure r²SCAN's gap is 6.27 eV, and its least direct gap is 6.29 eV. Here k is in the reciprocal axes of the conventional cell."]}, "run_times": {"this_calculation": ["r²SCAN single point, 4 runs (14 atoms): from 1 s (3×3×3 k-mesh) to 8 s (4×4×4 k-mesh, spin-polarised) on 4 vCPUs (Intel Xeon), summing to 15 s.", "r²SCAN relaxation (14 atoms, 4×4×4 k-mesh, 4 steps): 6 s on 4 vCPUs (Intel Xeon).", "r²SCANh relaxation (14 atoms, 3×3×3 k-mesh, 4 steps): 12 s on 16 vCPUs (Intel Xeon).", "r²SCAN single point with band energies, 2 runs (14 atoms, 4×4×4 k-mesh): 2 s (bands at 11 k-points) and 4 s (bands at 33 k-points) on 4 vCPUs (Intel Xeon).", "r²SCANh single point with band energies (14 atoms, 4×4×4 k-mesh, bands at 1 k-point): 9 s on 16 vCPUs (Intel Xeon).", "Together these used 7.4 vCPU-minutes."]}}